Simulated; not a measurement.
{"formula": "TlSbO3", "space_group": "P6_322", "property": "orbital make-up of the electronic states", "method": {"name": "r²SCAN+rVV10, with Löwdin's projections of the states", "program": "our DFT code", "known_error": "In our tests on 61 crystals, our DFT code and VASP agreed within 0.05 eV on a centre and 1 point on a share nine times in ten, but another choice of orbitals often changes a share by 10 to 60% of itself, and typically moves a centre by 0.1 eV, or by 0.3 for an early metal's d and 0.7 for a metal's p."}, "notes": ["Our DFT code projects the states on free atoms' orbitals, made orthogonal by Löwdin's method, and our own script averages over energy, so counts and shares are approximate.", "A shell's centre is the mean energy of the middle 80% of its filled states, over all its element's atoms, and its marks are the means around their 10% and 90% points. Its count includes its share of the bonds, so a formally empty shell has one too.", "What a shell has below the lowest energy that is counted, as in the 2s bands of N, O and F, is left out, so its count can be short.", "Energies are from the valence-band top, and states are counted down to −12 eV, or −17 for Tl 6s and Sb 5s. A shell may have gaps between its marks, so its centre is a mean and needn't be a level. Weight in a distant band can pull a mark far out, and the centre too.", "The shares of the highest filled and the lowest empty state are means over any states that are degenerate with them. Those within 0.3 eV can differ, since a flatter band nearby can outweigh that state.", "The rest of the states lies in shells that aren't named, such as most elements' outer s, or in no orbital, as between the atoms.", "These states are calculated without spin–orbit coupling, which would split Sb 5p and Tl 6p.", "The remaining notes are on the crystal's structure and ground state.", "The gap in r²SCAN+rVV10 is typically 20 to 30% too narrow, by our tests."], "caution": "The crystal's structure or ground state is in some doubt; see the notes after the results.", "structure": {"cell": {"a": 5.323, "c": 14.025}, "sites": [["Tl", "4f", "1/3", "2/3", -0.0625], ["Sb", "2b", 0, 0, 0.25], ["Sb", "2c", "1/3", "2/3", 0.25], ["O", "12i", 0.0478, 0.3333, 0.171]], "relaxed_in": "r²SCAN+rVV10", "starting_structure": "a calculated one from the Materials Project"}, "values": {"filled_shells": {"Tl 6s": {"electrons_per_atom": 1.7, "centre_eV": -3.2, "lower_mark_eV": -6.1, "upper_mark_eV": -0.6}, "Tl 6p": {"electrons_per_atom": 0.7, "centre_eV": -3.12, "lower_mark_eV": -5.8, "upper_mark_eV": -1.0}, "Sb 5s": {"electrons_per_atom": 0.7, "centre_eV": -8.8, "lower_mark_eV": -10.2, "upper_mark_eV": -7.2}, "Sb 5p": {"electrons_per_atom": 1.1, "centre_eV": -5.32, "lower_mark_eV": -6.4, "upper_mark_eV": -3.7}, "O 2p": {"electrons_per_atom": 5.0, "centre_eV": -3.33, "lower_mark_eV": -6.8, "upper_mark_eV": -1.7}}, "shares_within_0.3_eV_of_the_valence_band_top_percent": {"Tl 6s": 57, "O 2p": 34, "Tl 6p": 3, "Sb 5p": 2, "the rest": 3}, "shares_within_0.3_eV_of_the_conduction_band_bottom_percent": {"Tl 6p": 38, "O 2p": 23, "Sb 5s": 21, "Tl 6s": 3, "Sb 5p": 1, "the rest": 15}, "shares_of_the_highest_filled_state_percent": {"Tl 6s": 61, "O 2p": 31, "Sb 5p": 3, "Tl 6p": 1, "the rest": 4}, "shares_of_the_lowest_empty_state_percent": {"Tl 6p": 32, "O 2p": 23, "Sb 5s": 21, "Tl 6s": 7, "the rest": 16}}, "ground_state": {"method": "r²SCAN+rVV10", "program": "our DFT code", "energy_above_hull_meV_per_atom": 0, "magnetic_order": "none"}, "notes_on_the_results": {"notes": ["The remaining notes are on the crystal's structure and ground state.", "The crystal's relaxation moved far from the starting structure."]}, "run_times": {"this_property": ["Our DFT code, r²SCAN+rVV10 single point with density of states (20 atoms, 108 k-points, 576-point k-mesh for the density of states): 41 s on 16 vCPUs (AMD EPYC)."]}}